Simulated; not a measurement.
{"formula": "Ta5Tc4Os", "space_group": "P4/mmm", "property": "relaxed structure and formation energy", "method": {"name": "r²SCAN", "program": "our DFT code", "known_error": "On alloys and other crystals with few anions or none in our tests, it missed measured formation enthalpies by 0.05 eV per atom and volumes by 1.5% on average. Its competing phases and elements may have used any of our builds. Put on one zero, their energies agreed within 0.13 meV per atom in nine of ten, but about one magnetic run in fifty ended in another state."}, "notes": ["A learned potential took the relaxation's first steps, and DFT finished it. No distortion of lower symmetry was looked for, except any that an order of spins or orbitals brings, so the crystal may be unstable against one.", "The values with spin–orbit coupling rest on a further run, with no atom moved. All the others leave it out. In our tests on six compounds, our DFT code and VASP differed by 0.01 eV per atom on average in the coupling's effect on the formation energy.", "The hull is built from a list of measured and predicted phases of these elements, in the same method. Most of those were relaxed by a learned potential and then loosely by DFT, which in a few left the potential's cell as it was.", "In our tests the cohesive energies of 22 transition metals missed by 0.4 eV per atom on average, and a compound carries its elements' errors in proportion.", "The density takes Tc's mass number as 98.", "The states at the Fermi level are averaged over about 0.1 eV.", "A label such as Ta1 counts that element's sites, in the structure's order.", "The formation energy is relative to bcc Ta, hcp Tc and hcp Os.", "Our list of phases has no other structure of this formula, so none was compared.", "Technetium has no stable isotope, so this crystal is radioactive."], "structure": {"cell": {"a": 3.169, "c": 15.87}, "sites": [["Ta", "1a", 0, 0, 0], ["Ta", "2g", 0, 0, 0.1991], ["Ta", "2g", 0, 0, 0.3972], ["Tc", "2h", 0.5, 0.5, 0.1001], ["Tc", "2h", 0.5, 0.5, 0.3007], ["Os", "1d", 0.5, 0.5, 0.5]], "relaxed_in": "r²SCAN", "before_relaxation": {"source": "a calculated one from the Open Quantum Materials Database", "space_group": "P4/mmm", "cell": {"a": 3.184, "c": 15.929}, "sites": [["Ta", "1a", 0, 0, 0], ["Ta", "2g", 0, 0, 0.1989], ["Ta", "2g", 0, 0, 0.3971], ["Tc", "2h", 0.5, 0.5, 0.1], ["Tc", "2h", 0.5, 0.5, 0.3005], ["Os", "1d", 0.5, 0.5, 0.5]]}}, "values": {"formation_energy_eV_per_atom": -0.542, "energy_above_hull_meV_per_atom": 17, "cohesive_energy_eV_per_atom": 7.84, "band_gap_eV": 0.0, "states_at_fermi_level_per_eV_per_atom": 0.28, "unenhanced_sommerfeld_coefficient_mJ_per_K2_per_mol_of_atoms": 0.66, "density_g_per_cm3": 15.49, "volume_Å3_per_atom": 15.94, "magnetic_order": "none", "formation_energy_with_spin_orbit_eV_per_atom": -0.553, "band_gap_with_spin_orbit_eV": 0.0, "states_at_fermi_level_with_spin_orbit_per_eV_per_atom": 0.26, "dimensions_of_bonding": 3, "is_polar": false, "nearest_neighbours_Å": {"Ta–Tc": 2.71, "Ta–Os": 2.77}, "neighbours": {"Ta1": "8 Tc at 2.75 Å and 6 Ta (2 at 3.16 and 4 at 3.17 Å)", "Ta2": "8 Tc (4 at 2.74 and 4 at 2.76 Å) and 6 Ta (1 at 3.15, 1 at 3.16 and 4 at 3.17 Å)", "Ta3": "4 Tc at 2.71 Å, 4 Os at 2.77 Å and 6 Ta (1 at 3.15, 4 at 3.17 and 1 at 3.26 Å)", "Tc1": "8 Ta (4 at 2.74 and 4 at 2.75 Å) and 6 Tc (4 at 3.17 and 2 at 3.18 Å)", "Tc2": "8 Ta (4 at 2.71 and 4 at 2.76 Å), 1 Os at 3.16 Å and 5 Tc (4 at 3.17 and 1 at 3.18 Å)", "Os": "8 Ta at 2.77 Å, 2 Tc at 3.16 Å and 4 Os at 3.17 Å"}, "lowest_mixture_of_other_formulas": [{"formula": "Ta6Tc5Os", "space_group": "Immm", "share_of_atoms": 0.96, "formation_energy_eV_per_atom": -0.566, "structure_is_from": "Alexandria"}, {"formula": "TaOs", "space_group": "C2/m", "share_of_atoms": 0.04, "formation_energy_eV_per_atom": -0.389, "structure_is_from": "our own calculations"}], "energy_above_that_mixture_meV_per_atom": 17}, "notes_on_the_results": {"notes": ["The relaxed crystal is itself among the listed phases, one from OQMD.", "No lower state came from starting with parallel spins."]}, "run_times": {"relaxation_and_ground_state": ["The learned potential PET-MAD, first guess at the structure, which DFT may not use (10 atoms): 13 s on 4 vCPUs (AMD EPYC).", "Our DFT code, r²SCAN single point, 5 runs (10 atoms): from 9 s (256 k-points, light settings) to 29 s (256 k-points, spin-polarised, light settings) on 4 vCPUs (Intel Xeon), summing to 1.7 min.", "Our DFT code, r²SCAN relaxation, 2 runs (10 atoms): 9 s (288 k-points, 5 steps) and 37 s (576 k-points, 4 steps) on 16 vCPUs (Intel Xeon).", "Our DFT code, r²SCAN single point with band energies (10 atoms, 288 k-points, bands at 162 k-points): 13 s on 16 vCPUs (Intel Xeon).", "Our DFT code, r²SCAN single point with density of states (10 atoms, 162 k-points, 1,296-point k-mesh for the density of states): 27 s on 4 vCPUs (Intel Xeon).", "Our DFT code, r²SCAN+SOC single point with density of states (10 atoms, 162 k-points, 1,296-point k-mesh for the density of states): 38 s on 16 vCPUs (Intel Xeon).", "Together these used 35 vCPU-minutes."]}}